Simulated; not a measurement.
{"material": "amorphous SiO₂/largely crystalline HfO₂ with an oxide layer of 75% Mg and 25% Li", "family": "dipole layers between amorphous silica and largely crystalline hafnia", "design": {"dopant": "Mg", "codopant": "Li", "share": 25}, "added_cations_1e14_per_cm2": {"Li": 1.81, "Mg": 5.44}, "method": "Learned potentials made this structure. NEP89 quenched the two films, and PET-MAD relaxed them, and then, with every mass set to 25 u, melted the middle of the stack at 5000 K, held it at 3200 K for 4.5 ps, cooled it to 1400 K in 9 ps and then to 100 K, and relaxed it. r²SCAN at 500 eV (PAW, Γ point, dipole correction) then relaxed it for up to 12 steps, towards 0.12 eV/Å. Atoms tagged 0 stayed where the potentials put them, and those tagged 2 moved as one body. The undoped stacks' and crystalline oxides' values were calculated beforehand in the DFT code, with the same PAW files. A threshold shift is the vacuum step of a blank, which is the same stack with a layer of HfO₂, less this stack's.", "check_against_measurements": "This method missed its check: for six elements, differences between mean shifts were 0.32 V off, where 0.25 was allowed and predicting no change gives 0.44. That supports a large change's direction, and not its size. The other quantities are unchecked. No measured shift was compared for Li.", "limits": "There is no silicon channel, gate metal or fixed charge, and the layer was put at the interface by hand. The potentials have no explicit long-range electrostatics. PET-MAD's energies favour large dipoles more than r²SCAN's do, so it probably exaggerates differences between layers. The slab's free faces can set its gap. The melt's height is fixed by an assumed volume for each oxide, which the added thickness mostly repeats.", "note": "This is one small glass. Its step scatters from glass to glass by 0.6 to 1.2 V, depending on the layer, so only the mean of many is a prediction. A state's shares are as the DFT code divides it among the atoms, and another division would give other shares.", "zero_of_the_shifts": "The blank only adds HfO₂ to HfO₂, which should shift nothing, yet its vacuum step lies 0.26 ± 0.05 V from that of the stack with no layer, for an unknown cause. So the zero of these shifts is unsure by about that much, and those from the blank were mostly more negative than the measured ones.", "threshold_shift_of_all_cells_V": {"mean": -0.521, "standard_error": 0.086, "cells": 126, "mean_from_the_stack_with_no_layer": -0.262}, "r2SCAN": {"vacuum_step_hafnia_less_silica_eV": -0.518, "slab_gap_eV": 4.348, "highest_filled_state_shares": {"O": 0.91, "Si": 0.0, "Hf": 0.02, "Mg": 0.04, "Li": 0.03}, "lowest_empty_state_shares": {"O": 0.4, "Si": 0.0, "Hf": 0.6, "Mg": 0.0, "Li": 0.0}, "threshold_shift_V": -1.09, "largest_force_left_eV_per_angstrom": 0.109, "dopants": {"Li": {"effective_coordination_number": 3.02, "oxygen_bond_angstrom": 2.048, "share_of_its_oxygens_on_Si": 0.14, "share_of_its_oxygens_on_Hf": 0.71}, "Mg": {"effective_coordination_number": 4.01, "oxygen_bond_angstrom": 2.019, "share_of_its_oxygens_on_Si": 0.26, "share_of_its_oxygens_on_Hf": 0.84}}, "Si_O_Si_bridges": 44, "oxygens_on_one_Si": 8, "O_O_bonds": 0}, "structure_from_the_learned_potentials": {"cell_angstrom": [10.5, 10.5, 28.0], "elements": "O O O Si O Si O Si O O O Si Si O Si O Si O O Si O O O Si Si O O O Si Si O Si O Si O Si O Si O Si O O Si O Si O O O O Si O O O O O O O O O O Si O Si O Si O O O O O Si O Hf Hf O Hf O O O O O O Hf O Hf Hf O Hf O Hf O O O O O Hf Hf Hf O O Hf O Hf O O O O Hf Hf O O O Hf O O O Hf O O Hf O O O Hf O O O O O O Hf O Hf O O O Hf O O Hf O O Hf O Mg O Li Mg Mg O Mg O O Mg O Li O Mg O", "tags": "111010011010001111101001000000111001010101100100101101010011110010001110222112122122121111221112111212121121212122121122212221212111212212121221111111111111111", "positions_angstrom": [[2.766, 5.969, 10.245], [3.929, 1.897, 11.51], [4.799, 0.074, 9.961], [3.048, 6.274, 8.632], [5.687, 5.622, 9.827], [3.704, 4.766, 6.167], [3.866, 1.414, 7.677], [3.664, 0.346, 11.054], [0.42, 8.715, 12.669], [5.513, 8.206, 5.552], [5.643, 2.392, 13.998], [8.765, 9.824, 6.485], [5.03, 0.634, 8.494], [2.208, 0.648, 5.728], [1.224, 7.651, 13.63], [3.85, 10.109, 12.455], [5.618, 7.129, 9.168], [8.604, 8.298, 11.532], [8.328, 1.509, 10.059], [8.962, 6.721, 6.676], [3.423, 4.46, 12.332], [8.94, 5.704, 7.956], [10.147, 10.12, 5.64], [3.082, 5.988, 11.88], [7.987, 1.631, 8.471], [7.657, 6.452, 5.705], [0.04, 3.918, 9.113], [5.44, 9.821, 7.603], [5.764, 9.775, 5.996], [8.961, 4.293, 8.752], [4.318, 6.816, 12.562], [7.055, 7.904, 11.642], [0.52, 1.406, 9.237], [3.611, 1.467, 6.077], [2.461, 5.691, 5.564], [6.755, 4.996, 10.853], [8.666, 0.412, 7.675], [8.879, 1.618, 11.572], [1.766, 6.825, 7.811], [1.014, 10.364, 9.279], [6.324, 6.992, 7.75], [8.086, 4.49, 10.096], [2.848, 2.996, 12.057], [6.371, 1.542, 8.544], [6.106, 6.777, 6.144], [9.402, 0.185, 12.083], [8.414, 3.063, 7.822], [5.112, 5.533, 5.741], [2.313, 10.44, 10.256], [1.471, 6.856, 6.202], [6.346, 8.13, 10.204], [10.496, 9.37, 10.059], [4.819, 0.511, 5.4], [2.377, 2.317, 13.454], [8.879, 8.308, 7.081], [7.104, 5.763, 16.925], [3.632, 4.993, 7.787], [3.628, 3.132, 5.754], [1.685, 6.419, 12.648], [10.129, 2.636, 11.461], [9.901, 9.251, 11.553], [7.094, 6.245, 11.891], [1.202, 9.896, 6.147], [1.726, 8.403, 5.667], [6.742, 3.166, 13.203], [1.096, 9.805, 7.751], [4.09, 7.516, 8.83], [7.354, 10.024, 5.668], [7.911, 2.121, 12.736], [1.948, 3.161, 10.726], [0.54, 2.768, 10.123], [10.402, 6.494, 5.934], [4.08, 9.314, 22.166], [9.336, 9.31, 22.178], [5.226, 0.561, 22.6], [2.877, 9.416, 18.483], [1.952, 4.095, 18.812], [0.3, 2.309, 20.781], [1.602, 9.272, 16.919], [5.552, 5.813, 20.781], [5.222, 4.064, 22.595], [6.923, 7.524, 18.964], [4.076, 5.811, 22.165], [8.082, 2.31, 20.595], [4.419, 8.805, 13.93], [1.417, 0.561, 21.063], [7.054, 2.323, 16.72], [0.376, 7.495, 17.17], [5.132, 4.885, 15.073], [8.422, 5.678, 18.461], [0.303, 9.311, 20.783], [8.077, 5.813, 20.594], [9.755, 5.851, 16.896], [9.321, 0.658, 18.198], [4.683, 5.534, 17.659], [1.412, 7.56, 21.059], [5.801, 4.026, 16.748], [2.825, 2.191, 18.332], [6.855, 4.025, 18.902], [2.786, 0.566, 22.538], [0.312, 0.367, 16.912], [10.479, 7.556, 22.593], [2.94, 5.927, 18.46], [5.222, 7.562, 22.596], [4.033, 0.437, 18.059], [9.51, 9.079, 16.654], [8.04, 0.562, 22.556], [5.805, 7.374, 17.258], [4.077, 2.311, 22.168], [1.568, 0.55, 18.932], [2.825, 5.808, 20.576], [10.203, 0.924, 15.171], [1.413, 4.059, 21.06], [2.831, 9.322, 20.578], [4.29, 2.88, 17.234], [5.557, 9.314, 20.786], [8.043, 2.299, 18.493], [6.721, 9.212, 16.981], [2.782, 4.063, 22.534], [9.334, 2.307, 22.178], [0.297, 5.808, 20.778], [9.407, 3.815, 18.379], [8.037, 7.562, 22.551], [6.668, 4.062, 21.077], [10.479, 4.058, 22.595], [7.482, 4.39, 14.011], [2.83, 2.309, 20.577], [1.46, 2.167, 16.816], [2.783, 7.563, 22.528], [6.912, 0.538, 18.968], [8.171, 9.315, 18.398], [4.105, 7.867, 18.207], [9.331, 5.808, 22.177], [10.217, 3.791, 15.231], [8.036, 4.061, 22.551], [8.086, 9.319, 20.595], [6.226, 6.159, 13.97], [10.483, 0.558, 22.598], [1.619, 7.538, 18.927], [6.672, 0.563, 21.08], [4.664, 10.363, 15.103], [5.556, 2.312, 20.787], [6.667, 7.562, 21.078], [1.911, 6.019, 16.776], [9.176, 5.404, 14.989], [6.176, 3.853, 11.802], [8.851, 2.386, 15.161], [8.987, 8.469, 14.883], [0.933, 2.413, 14.764], [9.426, 7.577, 18.668], [0.432, 4.159, 17.072], [0.146, 7.298, 14.806], [2.541, 8.267, 14.295], [5.636, 0.506, 16.849], [5.156, 7.429, 15.276], [3.543, 5.946, 15.488], [7.921, 6.925, 14.58], [4.144, 1.28, 13.84], [6.318, 8.452, 12.952]]}, "structure_after_r2SCAN": {"cell_angstrom": [10.5, 10.5, 28.0], "elements": "O O O Si O Si O Si O O O Si Si O Si O Si O O Si O O O Si Si O O O Si Si O Si O Si O Si O Si O Si O O Si O Si O O O O Si O O O O O O O O O O Si O Si O Si O O O O O Si O Hf Hf O Hf O O O O O O Hf O Hf Hf O Hf O Hf O O O O O Hf Hf Hf O O Hf O Hf O O O O Hf Hf O O O Hf O O O Hf O O Hf O O O Hf O O O O O O Hf O Hf O O O Hf O O Hf O O Hf O Mg O Li Mg Mg O Mg O O Mg O Li O Mg O", "tags": "111010011010001111101001000000111001010101100100101101010011110010001110222112122122121111221112111212121121212122121122212221212111212212121221111111111111111", "positions_angstrom": [[2.736, 5.897, 10.194], [3.884, 1.804, 11.424], [4.758, 0.0, 9.922], [3.048, 6.274, 8.632], [5.658, 5.57, 9.762], [3.704, 4.766, 6.167], [3.866, 1.414, 7.677], [3.609, 0.254, 11.007], [0.517, 8.601, 12.459], [5.513, 8.206, 5.552], [5.492, 2.175, 13.828], [8.765, 9.824, 6.485], [5.03, 0.634, 8.494], [2.208, 0.648, 5.728], [1.146, 7.492, 13.484], [3.753, 9.996, 12.396], [5.613, 7.1, 9.161], [8.587, 8.245, 11.636], [8.308, 1.473, 10.046], [8.962, 6.721, 6.676], [3.404, 4.336, 12.269], [8.94, 5.704, 7.956], [10.147, 10.12, 5.64], [3.038, 5.853, 11.815], [7.987, 1.631, 8.471], [7.657, 6.452, 5.705], [0.04, 3.918, 9.113], [5.44, 9.821, 7.603], [5.764, 9.775, 5.996], [8.961, 4.293, 8.752], [4.294, 6.683, 12.441], [7.034, 7.824, 11.644], [0.442, 1.372, 9.243], [3.611, 1.467, 6.077], [2.461, 5.691, 5.564], [6.708, 4.922, 10.789], [8.666, 0.412, 7.675], [8.872, 1.546, 11.545], [1.766, 6.825, 7.811], [0.945, 10.332, 9.268], [6.324, 6.992, 7.75], [8.075, 4.458, 10.083], [2.813, 2.881, 12.0], [6.371, 1.542, 8.544], [6.106, 6.777, 6.144], [9.489, 0.14, 12.006], [8.414, 3.063, 7.822], [5.112, 5.533, 5.741], [2.242, 10.372, 10.231], [1.471, 6.856, 6.202], [6.39, 8.077, 10.178], [10.39, 9.306, 9.953], [4.819, 0.511, 5.4], [2.269, 2.162, 13.344], [8.879, 8.308, 7.081], [6.878, 5.4, 16.639], [3.632, 4.993, 7.787], [3.628, 3.132, 5.754], [1.624, 6.228, 12.556], [10.07, 2.63, 11.454], [9.898, 9.178, 11.484], [7.046, 6.158, 11.828], [1.202, 9.896, 6.147], [1.726, 8.403, 5.667], [6.603, 2.963, 13.068], [1.096, 9.805, 7.751], [4.09, 7.516, 8.83], [7.354, 10.024, 5.668], [7.824, 1.942, 12.679], [1.918, 3.093, 10.676], [0.494, 2.742, 10.113], [10.402, 6.494, 5.934], [3.826, 8.939, 21.867], [9.083, 8.934, 21.879], [4.973, 0.186, 22.301], [2.64, 9.052, 18.205], [1.72, 3.726, 18.498], [0.047, 1.934, 20.482], [1.382, 8.929, 16.637], [5.299, 5.438, 20.482], [4.969, 3.689, 22.296], [6.711, 7.137, 18.699], [3.822, 5.435, 21.866], [7.829, 1.934, 20.296], [4.329, 8.652, 13.83], [1.164, 0.186, 20.764], [6.897, 1.996, 16.426], [0.149, 7.159, 16.893], [4.877, 4.618, 14.818], [8.196, 5.325, 18.173], [0.05, 8.936, 20.484], [7.824, 5.438, 20.295], [9.557, 5.502, 16.622], [9.093, 0.317, 17.954], [4.453, 5.146, 17.394], [1.159, 7.185, 20.76], [5.582, 3.656, 16.434], [2.601, 1.827, 18.041], [6.618, 3.657, 18.603], [2.533, 0.191, 22.239], [0.085, 0.014, 16.663], [10.226, 7.18, 22.294], [2.703, 5.567, 18.165], [4.969, 7.186, 22.297], [3.804, 0.08, 17.885], [9.287, 8.762, 16.431], [7.787, 0.186, 22.257], [5.571, 6.991, 17.053], [3.824, 1.935, 21.869], [1.318, 0.192, 18.628], [2.572, 5.432, 20.277], [9.965, 0.56, 14.915], [1.16, 3.684, 20.762], [2.578, 8.947, 20.279], [4.087, 2.475, 16.915], [5.304, 8.939, 20.487], [7.839, 1.963, 18.21], [6.502, 8.832, 16.754], [2.529, 3.687, 22.235], [9.081, 1.932, 21.878], [0.044, 5.433, 20.478], [9.194, 3.47, 18.105], [7.784, 7.187, 22.252], [6.414, 3.687, 20.778], [10.226, 3.683, 22.296], [7.29, 4.16, 13.924], [2.576, 1.934, 20.278], [1.262, 1.8, 16.512], [2.53, 7.188, 22.229], [6.655, 0.199, 18.653], [7.952, 8.96, 18.123], [3.858, 7.489, 17.956], [9.078, 5.432, 21.878], [9.973, 3.438, 14.967], [7.783, 3.685, 22.252], [7.833, 8.944, 20.296], [6.027, 5.925, 13.836], [10.23, 0.183, 22.299], [1.373, 7.172, 18.634], [6.418, 0.187, 20.781], [4.505, 10.16, 15.042], [5.303, 1.936, 20.488], [6.414, 7.187, 20.779], [1.704, 5.69, 16.471], [8.941, 5.075, 14.768], [6.118, 3.734, 11.676], [8.601, 2.021, 14.927], [8.766, 8.243, 14.64], [0.69, 2.066, 14.504], [9.194, 7.215, 18.39], [0.221, 3.807, 16.792], [-0.014, 7.152, 14.568], [2.461, 8.075, 14.172], [5.479, 0.178, 16.781], [4.973, 7.173, 15.093], [3.304, 5.668, 15.246], [7.748, 6.672, 14.413], [3.96, 1.105, 13.854], [6.25, 8.407, 12.898]]}, "run_times": ["melt and quench of 2 cells with the learned potential PET-MAD, 64 runs (159 atoms): 2,486 to 4,878 s each on 4 vCPUs (AMD EPYC, Intel Xeon).", "r²SCAN relaxation, 127 runs (159 atoms): 87 to 1,360 s each on 16 vCPUs (AMD EPYC, Intel Xeon).", "HSE06 single point, 4 runs (159 atoms): 569 to 758 s each on 16 vCPUs (Intel Xeon)."]}